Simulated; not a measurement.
{"formula": "Al2SbO6", "space_group": "P4_2/mnm", "property": "a calculation that gave no result", "of": {"calculation": "the phonons' Boltzmann equation", "settings": {"functional": "r2SCAN", "temperature": 300, "grain": 100}}, "method": {"name": "the phonons' Boltzmann equation, for the crystal as relaxed in r²SCAN", "program": "dft"}, "notes": ["The remaining notes are on the crystal's structure and ground state.", "r²SCAN can give a metal moments that are too large, or that the real one lacks, and can choose the wrong order."], "caution": "The crystal's structure or ground state is in some doubt; see the notes after the results.", "structure": {"cell": {"a": 4.488, "c": 8.794}, "sites": [["Al", "4e", 0, 0, 0.3355], ["Sb", "2a", 0, 0, 0], ["O", "4f", 0.3102, 0.3102, 0], ["O", "8j", 0.3, 0.3, 0.3267]], "relaxed_in": "r²SCAN", "starting_structure": "a calculated one from the Alexandria database"}, "ground_state": {"method": "r²SCAN", "program": "dft", "energy_above_hull_meV_per_atom": 108, "magnetic_order": "ferromagnetic", "kind_of_order_is_decided_in_this_method": false}, "notes_on_the_results": {"notes": ["The conductivity isn't settled, since in 2 of the first 2 pairs of displaced supercells the electrons settled with other magnetic moments than the crystal's at rest. The supercells have other k-points and another smearing than the ground state, which can change a metal's moments too.", "The remaining notes are on the crystal's structure and ground state.", "The magnetic order is undecided, since a rougher run with opposed spins, which are slight within the atomic spheres, ended near or below parallel spins and wasn't followed up.", "The crystal's carriers and moments are those of holes in its anions' p bands. A functional without exact exchange spreads such holes too far, and so can a hybrid on the same symmetric structure. A real crystal would probably trap them, on single anions or in bonds between two, and not be a magnetic metal."]}, "run_times": {"this_calculation": ["Drawing of randomly displaced supercells: 2 s on 4 vCPUs (Intel Xeon).", "r²SCAN single point, 4 runs (spin-polarised): from 16 s (54 atoms, 36 k-points) to 71 s (90 atoms, 3×3×3 k-mesh) on 16 vCPUs, summing to 2.7 min.", "Together these used 44 vCPU-minutes."]}}